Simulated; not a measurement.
{"fragment": "CH3C(CH3)O", "formula": "C3H6O", "face": "Ru(0001)", "about": "Part of a network of reactions for the thermal atomic layer deposition of Ru on itself. The slab was cut from the crystal at rev-vdW-DF2's lattice (a = 2.711, c = 4.276 Å), and is 6.4 Å thick, with its lowest 50% of atoms held. In rev-vdW-DF2's tests of this slab with Cl, CO and an adatom, a finer k-mesh than the energies' moved an energy of adsorption by up to 0.01 eV (0.5%), a wider cell (where the site was the same) by 0.01 eV (0.6%), and more held layers by 0.07 eV (3.3%), where the percentages are of those energies' mean size.", "method": "Plane-wave PAW DFT. rev-vdW-DF2 made the structures and vibrations, from starts that learned potentials proposed, and r²SCAN+rVV10, optB88-vdW and RPBE are single points on those structures. optB88-vdW is close kin to rev-vdW-DF2, so their agreement shows little, and RPBE has no dispersion, so it binds large fragments too weakly. A star marks what is adsorbed. Each fragment is alone in its cell on a clean face, where a film that grows is crowded and rough. Energies are electronic, with no zero-point energy unless they say so. The slab is Ru64, with its lowest 32 atoms held, in a cell of 1.02 nm² by 25 Å, with a dipole correction. Its k-mesh is 2×2 shifted for structures and 3×3 shifted for energies, which are extrapolated from a Gaussian smearing of 0.2 eV. Each energy had a search for lower electronic states. rev-vdW-DF2's also tested for a magnet, and the other methods have spin only where it found one. Free molecules and solids were relaxed in rev-vdW-DF2 too, in cells and meshes of their own, and each method has one cutoff for them and the slab. Atoms count as bonded within 1.22 times the sum of their covalent radii plus 0.1 Å, and hollows of different stacking aren't told apart. Wavenumbers are with the slab held still, so by the reduced mass the stretch of a bond to one of its atoms is too low, by up to about half where that atom is much the lighter.", "search": "The learned potential PET-MAD relaxed 112 starts, which were made by docking it at random sites. It then tried 64 changes to the lowest. Another learned potential relaxed 144 more starts. DFT relaxed 5 of the proposed structures.", "known_errors": ["Against 9 binding energies of H, O and small molecules on Ru, Rh and Ir, derived from measurements, the mean absolute error was 0.33 eV (29% of the mean size) in rev-vdW-DF2, 0.49 (43%) in r²SCAN+rVV10, 0.33 (29%) in optB88-vdW and 0.29 (25%) in RPBE. In rev-vdW-DF2, all of them were too strong. RPBE's error is mostly that of NH₃ and two alkanes, which it binds too weakly or not at all. In rev-vdW-DF2, 7 differences between them of over 0.2 eV (0.61 on average) were 25% off, and 100% had the right sign. So rev-vdW-DF2 missed our pass mark (0.2 eV and 25%, with differences under 50% off and 85% right in sign). Trends between faces are barely tested. No measured case had a halogen, a precursor or a large ligand, or was on Mo or a compound.", "A random 75 early fragments were searched again, about three times as hard and from another seed. In rev-vdW-DF2 that found a state over 0.1 eV lower (3% of a mean formation energy) in 6 of them, by at most 0.8 eV. The larger ones among them had had about 50 to 65 starts on PET-MAD, where later ones have 112."], "adsorption_energy_eV": {"reaction": "CH3C(CH3)O(g) → CH3C(CH3)O*", "rev-vdW-DF2": -1.09, "r²SCAN+rVV10": -1.31, "optB88-vdW": -1.08, "RPBE": 0.22, "range": "1.53 eV, 165% of their mean size (0.23 eV without RPBE)", "signs": "differ, but only by RPBE's"}, "formation_energy_eV": {"reaction": "3 CH4(g) + H2O(g) → CH3C(CH3)O* + 4 H2(g)", "rev-vdW-DF2": 1.78, "r²SCAN+rVV10": 1.92, "optB88-vdW": 1.73, "RPBE": 3.4, "range": "1.67 eV, 76% of their mean size (0.19 eV without RPBE)", "signs": "agree"}, "desorption": {"about": "Whole, by detailed balance with an ideal gas, assuming that every collision sticks with no barrier, on 15 sites a nm². It may react sooner. The adsorbate's atoms vibrate harmonically on a rigid slab, with imaginary modes and those under 50 cm⁻¹ raised to that, which understates the entropy of what is loosely bound.", "°C": [200, 300, 400], "rev-vdW-DF2_zero_point_change_on_adsorbing_eV": -0.0, "free_energy_of_adsorption_at_10_Pa_eV": {"rev-vdW-DF2": [0.28, 0.56, 0.84], "r²SCAN+rVV10": [0.05, 0.34, 0.62], "optB88-vdW": [0.28, 0.57, 0.85]}, "log10_rate_constant_per_s": {"rev-vdW-DF2": [7.0, 8.9, 10.3], "r²SCAN+rVV10": [4.6, 7.0, 8.6], "optB88-vdW": [7.0, 9.0, 10.3], "range": [2.4, 2.0, 1.7]}, "unbound_at_this_structure_or_too_weakly_bound_for_a_rate_in": ["RPBE"]}, "in_rev-vdW-DF2": {"bonded": "C to 1 Ru; O to 2 Ru", "bonds_to_the_slab_Å": {"C5–Ru(s)": [2.15], "O10–Ru(s)": [2.17, 2.17]}, "own_bonds_Å": {"C1–C5": 1.52, "C5–C6": 1.52, "C5–O10": 1.42}, "bader_charge_e": -0.57, "bader_charges_e": {"C1": 0.01, "C5": 0.33, "C6": 0.01, "O10": -0.95}, "work_function_eV": {"clean": 5.3, "with_it": 4.79}, "d_band_centre_of_the_bonded_atoms_when_clean_eV": -1.46, "largest_move_of_a_slab_atom_Å": 0.06, "wavenumbers_cm-1": "60 113 146 210 211 240 261 324 407 475 526 744 888 893 943 1031 1112 1142 1324 1337 1369 1387 1404 1419 2788 2789 2903 2906 3012 3017", "poses_and_their_eV_above_it_on_the_structures_mesh": [["C to 1 Ru; O to 2 Ru", 0.0], ["C to 1 Ru; O to 3 Ru", 0.04], ["C to 1 Ru; O to 3 Ru", 0.07], ["O to 1 Ru", 0.19]], "structure_Å": "C1 0.00 0.00 2.83; H2 -0.69 0.67 2.27; H3 0.92 0.56 3.04; H4 -0.51 -0.24 3.78; C5 0.31 -1.27 2.06; C6 1.25 -2.18 2.83; H7 1.48 -3.11 2.27; H8 2.19 -1.66 3.05; H9 0.78 -2.49 3.78; O10 -0.90 -1.96 1.73; Ru(s) 0.87 -0.95 0.01; Ru(s) -0.55 -3.27 0.04; Ru(s) -1.86 -1.01 0.03"}, "run_times": ["a search for a fragment's poses with the learned potential PET-MAD (74 atoms): 408 s on 16 vCPUs (AMD EPYC).", "relaxations with a learned potential, and not DFT (74 atoms): 7 s on one shared H100.", "rev-vdW-DF2 relaxation of a slab, 6 runs (64 to 74 atoms): 29 to 293 s each on 16 vCPUs (AMD EPYC).", "rev-vdW-DF2 single point on a slab, with a search for lower electronic states, 4 runs (64 to 74 atoms): 18 to 459 s each on 16 vCPUs (AMD EPYC).", "r²SCAN+rVV10 single point on a slab, with a search for lower electronic states, 2 runs (64 to 74 atoms): 115 to 206 s each on 16 vCPUs (AMD EPYC).", "optB88-vdW single point on a slab, with a search for lower electronic states, 2 runs (64 to 74 atoms): 35 to 109 s each on 16 vCPUs (AMD EPYC).", "RPBE single point on a slab, with a search for lower electronic states, 2 runs (64 to 74 atoms): 31 to 45 s each on 16 vCPUs (AMD EPYC).", "rev-vdW-DF2 force constants of an adsorbate by finite differences in the DFT code, 2 runs (74 atoms): 627 to 636 s each on 16 vCPUs (AMD EPYC)."]}